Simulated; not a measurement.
{"formula": "SrSc4Cu5", "space_group": "P4/mmm", "property": "electric field gradients and quadrupole couplings", "method": {"name": "r²SCAN", "program": "dft", "known_error": "In our tests on 74 crystals, 83 quadrupole couplings of various elements lay typically 10% from the measured ones, and within 25% four times in five, though small ones can be far off."}, "notes": ["The gradients are for atoms at rest. Vzz is the tensor's principal value of largest size. A coupling is the size of eQVzz/h, for the isotope's tabulated quadrupole moment Q (Stone, IAEA, INDC(NDS)-0833, 2021). A site's number counts its element's sites in the structure's order."], "caution": "Some of these results are doubtful; see the notes after them.", "structure": {"cell": {"a": 3.318, "c": 16.709}, "sites": [["Sr", "1a", 0, 0, 0], ["Sc", "2g", 0, 0, 0.2155], ["Sc", "2g", 0, 0, 0.4051], ["Cu", "1d", 0.5, 0.5, 0.5], ["Cu", "2h", 0.5, 0.5, 0.1343], ["Cu", "2h", 0.5, 0.5, 0.3094]], "relaxed_in": "r²SCAN", "starting_structure": "a guess, made by putting other elements into a known structure and scaling its cell"}, "values": {"sites": {"Sr": {"Vzz_1e21_V_per_m2": -10.3, "asymmetry": 0.0, "isotope": "87Sr", "quadrupole_coupling_size_MHz": 76.1, "highest_NQR_line_MHz": 12.7}, "Sc1": {"Vzz_1e21_V_per_m2": 1.35, "asymmetry": 0.0, "isotope": "45Sc", "quadrupole_coupling_size_MHz": 7.19, "highest_NQR_line_MHz": 1.54}, "Sc2": {"Vzz_1e21_V_per_m2": 0.5, "asymmetry": 0.0, "isotope": "45Sc", "quadrupole_coupling_size_MHz": 2.64, "highest_NQR_line_MHz": 0.565}, "Cu1": {"Vzz_1e21_V_per_m2": -0.18, "asymmetry": 0.0, "Vzz_axis": "along c", "isotope": "63Cu", "quadrupole_coupling_size_MHz": 0.966, "highest_NQR_line_MHz": 0.483}, "Cu2": {"Vzz_1e21_V_per_m2": -1.31, "asymmetry": 0.0, "Vzz_axis": "along c (towards a neighbouring Cu)", "isotope": "63Cu", "quadrupole_coupling_size_MHz": 6.99, "highest_NQR_line_MHz": 3.49}, "Cu3": {"Vzz_1e21_V_per_m2": -1.19, "asymmetry": 0.0, "Vzz_axis": "along c (towards a neighbouring Cu)", "isotope": "63Cu", "quadrupole_coupling_size_MHz": 6.31, "highest_NQR_line_MHz": 3.15}}}, "ground_state": {"method": "r²SCAN", "program": "dft", "energy_above_hull_meV_per_atom": 64, "magnetic_order": "none"}, "notes_on_the_results": {"notes": ["By Löwdin's projections, Cu1's d orbitals hold 9.69 electrons, and dxy + dx²−y² − (dxz + dyz)/2 − dz² is −0.01, with z along the axis of Vzz; Cu2's d orbitals hold 9.71 electrons, and dxy + dx²−y² − (dxz + dyz)/2 − dz² is 0.00, with z along the axis of Vzz; Cu3's d orbitals hold 9.69 electrons, and dxy + dx²−y² − (dxz + dyz)/2 − dz² is 0.00, with z along the axis of Vzz. These counts move charge from anions to cations, so they compare only between sites with like neighbours, and to about 0.03 electron. A positive imbalance makes Vzz more positive, but uneven p orbitals, which aren't counted, often outweigh it.", "At Sr, Sc1 and Sc2, a coarser mesh of k-points may change the gradient by up to a quarter, or by 0.04 × 10²¹ V/m² where it is small."]}, "run_times": {"this_property": ["r²SCAN single point with electric field gradients (10 atoms, 2,166 k-points): 21 s on 16 vCPUs (AMD EPYC).", "r²SCAN single point with electric field gradients (10 atoms, 1,024 k-points): 33 s on 4 vCPUs (AMD EPYC).", "r²SCAN single point (10 atoms, 484 k-points): 39 s on 4 vCPUs (Intel Xeon).", "Together these used 10 vCPU-minutes."]}}